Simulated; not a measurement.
{"formula": "PdGeS3", "space_group": "Cmc2_1", "property": "refractive index and optical absorption", "method": {"name": "r²SCAN+rVV10 by independent particles, moved to HSE06's gap, without excitons, local fields, phonons or spin–orbit coupling", "program": "dft", "known_error": "In our tests on 54 crystals with direct gaps over 1.2 eV, it missed the refractive index measured below the gap by 3% on average, while Abbe numbers were about a quarter too high, and absorption near the edge was often only half the measured."}, "notes": ["Local fields would lower the index and the absorption most for light polarised perpendicular to its layers. In our tests on four layered semiconductors, that index less the one within the layers was 0.2 to 0.6 too high, so a large birefringence may be half the real one, and a small one many times too small or of the wrong sign.", "The onsets share the error of HSE06's gap. In our tests on nine compounds of Pd, Pt or Ir without moments, none an oxide, fluoride or chloride, HSE06 missed the measured gap by 0.3 eV on average, either way.", "Coordinates of k are in the reciprocal axes of the conventional cell."], "caution": "The crystal's structure or ground state is in some doubt; see the notes after the results.", "values": {"refractive_index_at_long_wavelengths": 2.81, "electronic_permittivity": 7.9, "refractive_index_at_589_nm": 3.48, "refractive_index_at_589_nm_by_polarisation": {"along a": 3.68, "along b": 3.0, "along c": 3.71}, "birefringence_at_long_wavelengths": 0.368, "birefringence_at_589_nm": 0.704, "abbe_number": null, "onset_of_direct_absorption_at_1_per_μm_eV": 2.15, "onset_above_band_gap_eV": 0.47, "onset_of_direct_absorption_at_10_per_μm_eV": 2.27, "direct_absorption_at_589_nm_per_μm": 0, "efficiency_of_an_ideal_solar_cell_0.5_μm_thick_by_direct_absorption_percent": 14.4}, "structure": {"cell": {"a": 3.45, "b": 20.711, "c": 6.006}, "sites": [["Pd", "4a", 0, 0.172, 0], ["Ge", "4a", 0, 0.3865, 0.0457], ["S", "4a", 0, 0.0495, 0.6298], ["S", "4a", 0, 0.2942, 0.2492], ["S", "4a", 0, 0.3827, 0.6731]], "relaxed_in": "r²SCAN+rVV10", "starting_structure": "a calculated one from the Alexandria database"}, "ground_state": {"method": "r²SCAN+rVV10", "program": "dft", "energy_above_hull_meV_per_atom": 75, "magnetic_order": "none"}, "notes_on_the_results": {"notes": ["Every transition is moved up by 0.94 eV, which makes the least direct gap 2.15 eV, as in HSE06. The band gap in HSE06 is 1.68 eV, and without phonons nothing is absorbed between the two.", "The transition across r²SCAN+rVV10's least direct gap, at a point near k = (0.2, 0, 0), is weak: its Kane energy 2|p|²/m is 0.37 eV, as a mean over polarisations (0.19 along a, 0.00 along b and 0.93 along c). The first transition at that point whose mean Kane energy is 1 eV or more lies 1.95 eV higher.", "The polarisations' onsets lie close together: their spread, from where one reaches 1 per μm to where all do, is 0.07 eV.", "Up to 9 eV, the mean ε₂, smoothed by 0.1 eV, has 5 peaks, of which the lowest in energy and the most prominent are 5.9 at 2.5 eV, 8.5 at 4.0 eV, 7.4 at 5.4 eV and 7.9 at 6.8 eV.", "The mean index doesn't rise from 656 nm to 486, where it is 3.19 and 3.17, so it has no Abbe number.", "Sunlight (AM1.5G) offers 23.0 mA/cm² above the band gap of 1.68 eV, of which a film 500 nm thick on a mirror, with no reflection at its front, absorbs 11.5 by direct transitions. With only the radiative loss of a perfect absorber with that gap, a film's efficiency would be 14.4%. With so indirect a gap a real film also absorbs with a phonon's help, as silicon does, and could be far more efficient.", "The remaining notes are on the crystal's structure and ground state.", "The crystal lies 75 meV per atom above another structure of this formula, one from the Materials Project in space group C2/m.", "At its size, the gap in r²SCAN+rVV10 is typically 20 to 40% too narrow, by our tests, and can be under half the real one."]}, "run_times": {"this_property": ["HSE06 single point with band energies (10 atoms, 100 k-points, bands at 2 k-points): 38 s on 16 vCPUs (AMD EPYC).", "r²SCAN+rVV10 single point with independent-particle optics (10 atoms, 144 k-points, 72-point k-mesh for the optics, 101 bands, k·p interpolation between the k-points): 61 s on 4 vCPUs (AMD EPYC).", "r²SCAN+rVV10 single point with independent-particle optics (10 atoms, 144 k-points, 1 k-point for the optics, 25 empty bands): 44 s on 4 vCPUs (AMD EPYC).", "Together these used 17 vCPU-minutes."]}}